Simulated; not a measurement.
{"formula": "Pd6GeSb2", "space_group": "P-62m", "property": "relaxed structure and formation energy", "method": {"name": "r²SCAN", "program": "dft", "known_error": "On compounds other than oxides and halides in our tests, it missed measured formation enthalpies by 0.06 eV per atom and volumes by 1.6% on average. Its competing phases and elements may have used any of our builds. Put on one zero, their energies agreed within 0.13 meV per atom in nine of ten, but about one magnetic run in fifty ended in another state."}, "notes": ["A learned potential took the relaxation's first steps, and DFT finished it. No distortion of lower symmetry was looked for, except any that an order of spins or orbitals brings, so the crystal may be unstable against one.", "The values with spin–orbit coupling rest on a further run, with no atom moved. All the others leave it out.", "The hull is built from a list of measured and predicted phases of these elements, in the same method. Most of those were relaxed by a learned potential and then loosely by DFT, which in a few left the potential's cell as it was.", "In our tests the cohesive energies of 22 transition metals missed by 0.4 eV per atom on average, and a compound carries its elements' errors in proportion.", "The states at the Fermi level are averaged over about 0.1 eV.", "A label such as Pd1 counts that element's sites, in the structure's order.", "The formation energy is relative to fcc Pd (ferromagnetic in r²SCAN, unlike the real metal; the moments lower that metal by about 10 meV per Pd atom), diamond Ge and rhombohedral Sb.", "Our list of phases has no other structure of this formula, so none was compared."], "structure": {"cell": {"a": 6.996, "c": 3.554}, "sites": [["Pd", "3f", 0.3825, 0, 0], ["Pd", "3g", 0.7453, 0, 0.5], ["Ge", "1a", 0, 0, 0], ["Sb", "2d", "1/3", "2/3", 0.5]], "relaxed_in": "r²SCAN", "before_relaxation": {"source": "a calculated one from the Alexandria database", "space_group": "P-62m", "cell": {"a": 7.035, "c": 3.595}, "sites": [["Pd", "3f", 0.3834, 0, 0], ["Pd", "3g", 0.7453, 0, 0.5], ["Ge", "1a", 0, 0, 0], ["Sb", "2d", "1/3", "2/3", 0.5]]}}, "values": {"formation_energy_eV_per_atom": -0.464, "energy_above_hull_meV_per_atom": 8, "cohesive_energy_eV_per_atom": 4.19, "band_gap_eV": 0.0, "states_at_fermi_level_per_eV_per_atom": 0.48, "unenhanced_sommerfeld_coefficient_mJ_per_K2_per_mol_of_atoms": 1.12, "density_g_per_cm3": 10.52, "volume_Å3_per_atom": 16.74, "magnetic_order": "none", "formation_energy_with_spin_orbit_eV_per_atom": -0.457, "band_gap_with_spin_orbit_eV": 0.0, "states_at_fermi_level_with_spin_orbit_per_eV_per_atom": 0.47, "dimensions_of_bonding": 3, "is_polar": false, "nearest_neighbours_Å": {"Pd–Ge": 2.52, "Pd–Sb": 2.65}, "neighbours": {"Pd1": "1 Ge at 2.68 Å, 4 Sb at 2.81 Å and 6 Pd (4 at 2.95 and 2 at 3.10 Å)", "Pd2": "2 Ge at 2.52 Å, 2 Sb at 2.65 Å and 8 Pd (4 at 2.95, 2 at 3.09 and 2 at 3.10 Å)", "Ge": "9 Pd (6 at 2.52 and 3 at 2.68 Å) [tricapped trigonal prism]", "Sb": "9 Pd (3 at 2.65 and 6 at 2.81 Å)"}, "shortest_distances_of_other_pairs_Å": {"Ge–Ge": 3.55, "Sb–Sb": 3.55}, "lowest_mixture_of_other_formulas": [{"formula": "Pd2Sb", "space_group": "Cmc2_1", "share_of_atoms": 0.667, "formation_energy_eV_per_atom": -0.446, "structure_is_from": "the Materials Project"}, {"formula": "Pd2Ge", "space_group": "P-62m", "share_of_atoms": 0.333, "formation_energy_eV_per_atom": -0.522, "structure_is_from": "the Materials Project"}], "energy_above_that_mixture_meV_per_atom": 8}, "notes_on_the_results": {"notes": ["The relaxed crystal is itself among the listed phases, one from Alexandria.", "No lower state came from starting with parallel spins."]}, "run_times": {"relaxation_and_ground_state": ["The learned potential PET-MAD, first guess at the structure, which DFT may not use (9 atoms): 16 s on 4 vCPUs (AMD EPYC).", "r²SCAN single point, 5 runs (9 atoms): from 11 s (250 k-points, light settings) to 28 s (686 k-points) on 4 vCPUs (AMD EPYC), summing to 91 s.", "r²SCAN relaxation (9 atoms, 360 k-points, 8 steps): 43 s on 4 vCPUs (AMD EPYC).", "r²SCAN single point with band energies (9 atoms, 396 k-points, bands at 158 k-points): 16 s on 16 vCPUs (AMD EPYC).", "r²SCAN single point with density of states (9 atoms, 200 k-points, 1,600-point k-mesh for the density of states): 31 s on 4 vCPUs (AMD EPYC).", "r²SCAN+SOC single point with density of states (9 atoms, 200 k-points, 1,600-point k-mesh for the density of states): 32 s on 16 vCPUs (AMD EPYC).", "Together these used 25 vCPU-minutes."]}}